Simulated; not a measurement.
{"formula": "Ba4Hf3TiO12", "space_group": "Amm2", "property": "lattice thermal conductivity", "of": {"temperature_K": 600}, "method": {"name": "the phonons' Boltzmann equation with three-phonon, four-phonon and isotope scattering, and wave-like tunnelling between branches, on forces from r²SCAN", "program": "The DFT code, phono3py 4.13 and FourPhonon 1.3, with our own scripts for the force constants", "known_error": "In our test of r²SCAN near 300 K on 7 crystals with such strongly damped phonons, it was typically a factor of 1.4 from the measured value, and mostly too low."}, "notes": ["Hf and Ti are ordered here on sites with like surroundings, over which a real sample may mix them at random. The conductivity is the ordered model's. Scattering by disorder is left out, so the disordered alloy's may be several times lower, above all where it mixes unlike masses.", "The conductivity is a mean over directions, for the perfect lattice as it is at 0 K, whether or not that survives to this temperature.", "The force constants were fitted to the forces in 70 randomly displaced supercells, with Born charges found by perturbation theory with r²SCAN.", "The strongest bonds set the cubic forces' share, which says little of a loosely held atom.", "The carriers' medians are weighted by the heat that each mode carries, and that of the free path needn't be the product of the other two. These medians follow whichever modes still carry the heat, so more scattering can raise them.", "Branches are counted from the lowest at each wavevector.", "The phonons' mesh has 294 wavevectors, and a listed mode's share of the heat is that of all its equivalent wavevectors together. The modes nearest Γ also stand for the longer waves that the mesh misses, so their shares, and those of the lowest frequencies, depend on the mesh. The four-phonon rates are sampled at random, so the lifetime and share of a mode that is scattered mostly that way can be far off.", "Tunnelling between branches is in the conductivity, and is left out of the shares of the heat and of the medians.", "This cell is nearly made up of copies of a smaller one, whose branches it folds together, so tunnelling's share isn't settled. In our test, on structures that a learned potential relaxed and with its forces, practically pure MgO, Si and AlN in cells of 16 to 64 atoms got 11 to 25% less conductivity than in their own cells, and up to 22% of it counted as tunnelling, against under 1%.", "An element's sites are numbered in the order in which the structure lists them.", "Wavevectors q are in the reciprocal axes of the conventional cell.", "The values leave out spin–orbit coupling.", "The remaining notes are on the crystal's structure and ground state.", "In a wide-gap oxide of Ti, V, Nb, Ta, Mo or W, the gap in r²SCAN is typically 0 to 15% below the measured edge of absorption, by our tests."], "caution": "Some of these results are doubtful; see the notes after them.", "structure": {"cell": {"a": 16.438, "b": 5.881, "c": 5.898}, "sites": [["Ba", "4c", 0.1272, 0, 0], ["Ba", "4c", 0.3808, 0, 0.0103], ["Hf", "2a", 0, 0, 0.4995], ["Hf", "4c", 0.2543, 0, 0.501], ["Ti", "2b", 0.5, 0, 0.5349], ["O", "4c", 0.1273, 0, 0.4989], ["O", "4c", 0.3822, 0, 0.4903], ["O", "4d", 0, 0.2501, 0.2495], ["O", "4e", 0.5, 0.2382, 0.7372], ["O", "8f", 0.2539, 0.2497, 0.7497]], "relaxed_in": "r²SCAN", "starting_structure": "a guess, made by putting other elements into another crystal's structure, and relaxing or resizing it with learned potentials"}, "values": {"conductivity_W_per_m_K": 3.1, "conductivity_by_axis_W_per_m_K": {"a": 2.6, "b": 3.3, "c": 3.3}, "isotopically_pure_conductivity_W_per_m_K": 3.1, "conductivity_in_100_nm_grains_W_per_m_K": 2.7, "conductivity_by_axis_within_one_100_nm_grain_W_per_m_K": {"a": 2.2, "b": 3.0, "c": 2.9}, "frequency_below_which_heat_is_carried_in_100_nm_grains_cm-1": {"50%": 117, "90%": 335}, "percent_of_heat_by_the_lowest_three_branches_in_100_nm_grains": 30, "lattice_thermal_diffusivity_mm2_per_s": 1.1, "isochoric_heat_capacity_MJ_per_m3_K": 2.75, "heat_carriers": {"median_free_path_nm": 5.1, "median_speed_km_per_s": 2.7, "median_lifetime_ps": 2.6, "percent_of_heat_capacity_that_carries_half_the_heat": 2.2}, "frequency_below_which_heat_is_carried_cm-1": {"50%": 90, "90%": 321}, "percent_of_heat_by_frequency_cm-1": {"0 to 50": 28, "50 to 100": 26, "100 to 150": 19, "150 to 200": 5, "200 to 250": 4, "250 to 300": 5, "300 to 350": 6, "350 to 400": 2, "over 400": 5}, "percent_of_heat_by_branch": {"1": 11, "2": 16, "3": 11, "4": 3, "5": 8, "6": 1, "7 to 60": 51}, "modes_that_carry_the_most_heat": [{"branch": 5, "at": "q = (1/3, 0, 1/7)", "equivalent_wavevectors": 4, "frequency_cm-1": 63, "speed_km_per_s": 5.6, "lifetime_ps": 7.0, "percent_of_heat": 3.1}, {"branch": 5, "at": "q = (1/3, 1/7, 0)", "equivalent_wavevectors": 4, "frequency_cm-1": 63, "speed_km_per_s": 5.6, "lifetime_ps": 6.5, "percent_of_heat": 2.9}, {"branch": 3, "at": "q = (0, 0, 1/7)", "equivalent_wavevectors": 2, "frequency_cm-1": 48, "speed_km_per_s": 5.6, "lifetime_ps": 10, "percent_of_heat": 2.8}, {"branch": 3, "at": "q = (1/3, 0, 0)", "equivalent_wavevectors": 2, "frequency_cm-1": 42, "speed_km_per_s": 5.8, "lifetime_ps": 12, "percent_of_heat": 2.8}, {"branch": 3, "at": "q = (0, 1/7, 0)", "equivalent_wavevectors": 2, "frequency_cm-1": 47, "speed_km_per_s": 5.6, "lifetime_ps": 8.9, "percent_of_heat": 2.4}, {"branch": 2, "at": "q = (1/3, 0, 0)", "equivalent_wavevectors": 2, "frequency_cm-1": 24, "speed_km_per_s": 3.4, "lifetime_ps": 27, "percent_of_heat": 2.2}, {"branch": 1, "at": "q = (1/3, 0, 0)", "equivalent_wavevectors": 2, "frequency_cm-1": 24, "speed_km_per_s": 3.4, "lifetime_ps": 26, "percent_of_heat": 2.1}, {"branch": 2, "at": "q = (0, 0, 1/7)", "equivalent_wavevectors": 2, "frequency_cm-1": 28, "speed_km_per_s": 3.3, "lifetime_ps": 22, "percent_of_heat": 2.1}], "heat_capacity_weighted_anharmonic_linewidth_percent_of_frequency": 4.6, "cubic_forces_at_classical_thermal_displacements_percent_of_harmonic": 20, "four_phonon_percent_of_heat_carrying_phonons_scattering": 17, "tunnelling_percent_of_conductivity": null}, "ground_state": {"method": "r²SCAN", "program": "dft", "energy_above_hull_meV_per_atom": 2, "magnetic_order": "none"}, "notes_on_the_results": {"notes": ["The conductivity would be 17% higher without four-phonon scattering, and unchanged in the relaxation-time approximation.", "Our own correction for the longest sound waves, which phono3py's mesh samples poorly, gives 10% of the conductivity.", "The grains' walls are taken to scatter every phonon. The conductivity in grains includes 0.76 W/(m K) of tunnelling, which was calculated again with the walls' scattering added to the modes' widths. The values by axis within one grain include tunnelling.", "Tunnelling isn't calculated again for the mean values without four-phonon scattering and with one isotope of each element, but is held at 0.76 W/(m K).", "By the fitted force constants, the lowest optical mode at Γ is 60 cm⁻¹, moving the atoms mostly along c, with 49% of its kinetic energy on Ba (27% on Ba1 and 23% on Ba2) and 44% on Hf (44% on Hf2); and the lowest mode of the waves that double the cell, at q = (1/2, 0, 0), is 34 cm⁻¹, moving the atoms mostly along b, with 48% of its kinetic energy on Hf (25% on Hf1 and 24% on Hf2), 41% on Ba (35% on Ba1) and 11% on O. Under 40 cm⁻¹ the fit can be off by tens of cm⁻¹, and can hide a weak instability. A mode can be low because its atoms are heavy, so these shares needn't show which atom is held most loosely.", "At 600 K its phonons are strongly damped. Heat then also shifts their frequencies, which is left out, and can change the value by a third or more.", "A separate calculation of its harmonic spectrum, by frozen waves, found no imaginary mode at its own wavevectors."]}, "run_times": {"this_property": ["Drawing of randomly displaced supercells: 3 s on 4 vCPUs (AMD EPYC).", "r²SCAN single point, 68 runs: from 7 s (60 atoms, 6 k-points) to 25 s (100 atoms, 4 k-points) on 16 vCPUs (AMD EPYC), summing to 17 min.", "r²SCAN single point, 6 runs (60 atoms, 3 k-points): 16 to 21 s each on 4 vCPUs (AMD EPYC), summing to 1.9 min.", "r²SCAN DFPT permittivity and Born charges with their ground state (20 atoms, 32 k-points, further k-points of its own for the field's response): 20 s on 16 vCPUs (AMD EPYC).", "phono3py and FourPhonon, phonon Boltzmann transport with three-phonon scattering and randomly sampled four-phonon processes, after a fit of force constants to given forces (20 atoms, 294 three-phonon q-points): 5.3 min on 16 vCPUs (AMD EPYC).", "Together these used 6.1 vCPU-hours."]}}